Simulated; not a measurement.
{"formula": "Cs2ReI6", "space_group": "Fm-3m", "property": "magnetic ground state among collinear orders", "method": {"name": "r²SCAN+rVV10", "program": "our DFT code", "known_error": "On insulators without a U in our tests, it told rightly whether a magnet has a net moment or is an antiferromagnet in 124 of 135, missed measured ordered moments by 0.4 μB on average, and gave an order to 9 of 22 that really have none. Its competing phases and elements may have used any of our builds. Put on one zero, their energies agreed within 0.13 meV per atom in nine of ten, but about one magnetic run in fifty ended in another state."}, "notes": ["The moments are spins alone, and a site's is that within a sphere whose radius is about 0.4 of its atom's shortest bond. That holds only a third to three quarters of a 4d or 5d ion's spin.", "The values with spin–orbit coupling rest on a further run, with no atom moved and the spins started along c. All the others leave it out.", "Without a U, the gap in r²SCAN+rVV10 of a compound with moments on an open d shell can be several times too narrow.", "With spin–orbit coupling a gap in r²SCAN+rVV10 is usually too narrow, so it needn't be nearer the real one than the gap without.", "The magnetic orders were compared without spin–orbit coupling, which is strong on Re, and can change which is lowest."], "caution": "Some of these results are doubtful; see the notes after them.", "values": {"magnetic_order": "antiferromagnetic", "kind_of_order_is_decided_in_this_method": true, "net_moment_μB_per_formula_unit": 0.0, "site_moments_μB": {"Re": [2.12, -2.12]}, "with_spin_orbit": {"sizes_of_spin_moments_μB": {"Re": 2.06}}, "without_it_on_the_same_k_points": {"sizes_of_spin_moments_μB": {"Re": 2.12}}, "list_of_orders": [{"order": "the ground state's order (spins opposed in 2/3 of the Re–Re pairs at 8.07 Å)", "energy_meV_per_magnetic_atom": -15.6}, {"order": "spins opposed in half of the Re–Re pairs at 8.07 Å", "energy_meV_per_magnetic_atom": -12.3}, {"order": "parallel spins", "energy_meV_per_magnetic_atom": 0}, {"order": "no moments", "energy_meV_per_magnetic_atom": 1312}]}, "structure": {"cell": {"a": 11.399}, "sites": [["Cs", "8c", 0.25, 0.25, 0.25], ["Re", "4a", 0, 0, 0], ["I", "24e", 0.2401, 0, 0]], "relaxed_in": "r²SCAN+rVV10", "starting_structure": "a calculated one, made by putting other elements into a structure from the Materials Project or the Crystallography Open Database and relaxing it with the learned potential PET-OMat"}, "ground_state": {"method": "r²SCAN+rVV10", "program": "our DFT code", "energy_above_hull_meV_per_atom": 0}, "repeats": [{"of": "relaxation and ground state", "report": ["VASP relaxed Cs₂ReI₆ again in r²SCAN+rVV10, from our DFT code's structure but with its own starting spins, with VASP's own PAW files and energies of the elements. Our DFT code's values are in brackets.", "It has space group Fm-3m, with a = 11.423 Å (11.399 Å), and no atom shifted by more than 0.005 Å within the cell.", "Formation energy: −0.901 eV per atom (−0.898).", "Volume: 41.41 Å³ per atom (41.14).", "Gap: 1.43 eV (1.40).", "Net moment: 0.00 μB per formula unit (0.00).", "Largest site moment: 2.14 μB (2.12).", "Magnetism: antiferromagnetic, with no net moment. Spins are opposed in 2/3 of the Re–Re pairs at 8.08 Å and in none at 11.42 Å. The spins form alternating (100) layers, 5.7 Å apart. The moments within atomic spheres, whose radii are about 0.4 of each atom's shortest bond and so grow with it, are Re ±2.14 μB. With these spins parallel, the net moment is 3.00 μB per formula unit, which counts the spin outside the spheres too.", "This is the lowest state found from four collinear starts. On the structure relaxed from parallel spins, rougher runs with fewer k-points give the states these energies in meV per Re, by the share of Re–Re pairs that are opposed: this order (2/3 at 8.09 Å), −15.1; half at 8.09 Å, −11.8; parallel, 0; no moments, +1368. With each relaxed and with the full k-points, this state lies 15.6 meV per Re below parallel spins. In the list, the state at +1368 is a metal.", "This order strains the crystal by up to 0.3%, which is averaged out in the structure above."], "run_times": {"this_calculation": ["VASP, r²SCAN+rVV10 single point, 7 runs (light settings): from 4.1 min (9 atoms, 16 k-points) to 28 min (9 atoms, 16 k-points, spin-polarised) on 4 vCPUs, summing to 92 min.", "The learned potential PET-OMat, finite-difference Hessian to precondition DFT's relaxation, 3 runs: from 8 s to 11 s (both of those: 9 atoms) on 4 vCPUs, summing to 28 s.", "VASP, r²SCAN+rVV10 relaxation, 3 runs (spin-polarised, 3 steps): from 16 min (9 atoms, 4×4×4 k-mesh) to 63 min (18 atoms, 32 k-points) on 16 vCPUs, summing to 96 min.", "VASP, r²SCAN+rVV10 single point with band energies (18 atoms, 32 k-points, bands at 32 k-points, spin-polarised): 51 min on 16 vCPUs (AMD EPYC).", "Together these used 45 vCPU-hours."]}}], "notes_on_the_results": {"notes": ["By their coarse meshes of k-points, the list's energies can be several meV off.", "Spins are opposed in 2/3 of the Re–Re pairs at 8.06 Å and in none at 11.40 Å. The spins form alternating (100) layers, 5.7 Å apart. With its spins parallel, the net moment is 3.00 μB per formula unit, which counts the spin outside the spheres too.", "This is the lowest state found from four collinear starts. The list's distances and energies, per Re, are from rougher runs with fewer k-points, on the structure relaxed from parallel spins. With the two compared states relaxed and with the full k-points, this state lies 16.3 meV per Re below parallel spins. In the list, the state at +1312 is a metal.", "In its magnetic order, a distortion strains the crystal by up to 0.2%, which is averaged out in the structure that is given.", "The ground state's band edges weren't searched for again with spin–orbit coupling, so its gap with that may be too wide."]}}